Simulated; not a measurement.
{"formula": "LaMnGa6", "space_group": "P4/mmm", "property": "magnetocrystalline anisotropy and orbital moments", "method": {"name": "r²SCAN with spin–orbit coupling, in the projected form, by second variation, summed by tetrahedra", "program": "dft", "known_error": "On 20 ferromagnetic metals in our tests, given their measured structures and orders, it had the measured easy direction for 16 and the anisotropy constant within a factor of two for 10, but another order can reverse its sign. r²SCAN has no unique form for spins that can tilt. On 60 random magnets with small cells, in the DFT code but with smearing, older PAW data and coarser k-meshes, the spin–orbit part in its multicollinear form, which we trust less, differed from the projected form's by a median of 21%, and had the other sign for 6. In the projected form, second variation came within 10% of self-consistent runs for 56 of the 58 of those that had both."}, "notes": ["The anisotropy is for 0 K, and includes the dipolar energy. We haven't tested the orbital moments against measurements.", "An element's sites are numbered as they come in the structure.", "The remaining notes are on the crystal's structure and ground state.", "r²SCAN can give a metal moments that are too large, or that the real one lacks, and can choose the wrong order."], "values": {"anisotropy_constant_MJ_per_m3": -0.59, "anisotropy_energy_meV_per_magnetic_atom": -0.56, "easy_plane_at_right_angles_to": "c", "direction_is_clear_of_the_k_point_error": true, "field_that_turns_it_out_of_the_plane_T": 6.4, "spin_magnetisation_T": 0.23, "orbital_moments_μB": {"spins along c": {"La": -0.003, "Mn": 0.005}, "spins along a": {"La": -0.006, "Mn": 0.023}}}, "structure": {"cell": {"a": 4.281, "c": 8.277}, "sites": [["La", "1a", 0, 0, 0], ["Mn", "1b", 0, 0, 0.5], ["Ga", "2h", 0.5, 0.5, 0.1474], ["Ga", "4i", 0, 0.5, 0.3267]], "relaxed_in": "r²SCAN", "starting_structure": "a calculated one from the Alexandria database"}, "ground_state": {"method": "r²SCAN", "program": "dft", "energy_above_hull_meV_per_atom": 31, "magnetic_order": "ferromagnetic"}, "notes_on_the_results": {"notes": ["Spin–orbit coupling is added to the collinear state by second variation. In r²SCAN the spin moments within atomic spheres are La −0.07, Mn 3.16, Ga2 −0.04 μB.", "The spins lie in the plane at right angles to c. Along c they cost 0.56 meV per magnetic atom more, so K = −0.59 MJ/m³, to within about 0.02 from the k-points and how they are summed.", "In meV per magnetic atom, the energy along a less that along c is made of −0.51 from spin–orbit coupling in second variation with smearing, −0.03 from removing the smearing and −0.03 from the dipolar fields between the atoms (without a sample's shape). Half the change in each element's spin–orbit energy is La −0.11, Mn −0.25, Ga −0.15. That splits what two elements cause together equally between them, and would add up to the first part if second order were exact.", "Orbital moments are means over a site's atoms, projected on orthogonalised (Löwdin) atomic orbitals, in second variation, and positive where parallel to the atom's spin.", "As a magnet it has no easy axis, and so no magnetic hardness.", "The dipolar part is summed over the spin density of the run without spin–orbit coupling. It leaves out each atom's field on itself, taking an atom to be all the points that lie nearest to it.", "In its projected form, r²SCAN sees the spin density only along the direction that is being tested, so a tilt of the spins away from that direction has no exchange field.", "The finest k-mesh has 3,240 points. The directions' energies are summed on it by tetrahedra, which have no smearing but converge more slowly with the k-mesh. The density, the spin and orbital moments and the elements' shares have a Gaussian smearing of 0.1 eV. The PAW data and the cutoff, of 528 eV, are the defaults of the DFT code."]}, "run_times": {"this_property": ["r²SCAN single point (8 atoms, 405 k-points, spin-polarised): 21 s on 4 vCPUs (Intel Xeon).", "NumPy and SciPy, dipolar sum over the spin density: 5 s on 4 vCPUs (Intel Xeon).", "r²SCAN single point with force-theorem magnetic anisotropy, continued from the converged state (8 atoms, 405 k-points, 3,240-point k-mesh for the non-self-consistent bands, spin-polarised): 2.8 min on 4 vCPUs (Intel Xeon).", "Together these used 13 vCPU-minutes."]}}